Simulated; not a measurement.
{"formula": "Sr3GeAs4", "space_group": "Pnma", "property": "spin–orbit splittings at the band edges", "method": {"name": "r²SCAN with spin–orbit coupling", "program": "dft", "known_error": "In our tests on 11 semiconductors with no atom heavier than tellurium, r²SCAN's split-off energies were typically 5% under the measured ones (in Carrier and Wei, arXiv:cond-mat/0403409), while its gaps are usually too narrow, and its spin splittings have had only one test against measurement (Sakano et al., arXiv:1205.3005)."}, "notes": ["The bands, and so the gap, were made self-consistent with spin–orbit coupling, with no atom moved.", "The crystal has an inversion, which with time reversal keeps every level twofold, so no band's spins are split.", "Coordinates of k are in the reciprocal axes of the conventional cell."], "caution": "The crystal's structure or ground state is in some doubt; see the notes after the results.", "structure": {"cell": {"a": 8.367, "b": 10.626, "c": 9.781}, "sites": [["Sr", "4c", 0.1572, 0.25, 0.0889], ["Sr", "8d", 0.0402, 0.5516, 0.3124], ["Ge", "4c", 0.2675, 0.25, 0.5481], ["As", "4c", 0.0343, 0.25, 0.4007], ["As", "4c", 0.1989, 0.25, 0.7827], ["As", "8d", 0.1348, 0.5418, 0.9633]], "relaxed_in": "r²SCAN+rVV10", "starting_structure": "a calculated one from the Alexandria database"}, "values": {"r²SCAN_gap_without_the_coupling_eV": 0.87, "r²SCAN_gap_with_the_coupling_eV": 0.86, "valence_top_at": "near k = (0.4, 0.01, 0)", "conduction_bottom_at": "Γ", "valence_spin_splitting_meV": 0, "valence_spin_splitting_coefficient_α_eV_Å": 0, "conduction_spin_splitting_meV": 0, "conduction_spin_splitting_coefficient_α_eV_Å": 0}, "ground_state": {"method": "r²SCAN+rVV10", "program": "dft", "energy_above_hull_meV_per_atom": 66, "magnetic_order": "none"}, "notes_on_the_results": {"notes": ["Without the coupling, neither edge is a threefold level that lies clear of the other bands, so no split-off energy is given.", "The remaining notes are on the crystal's structure and ground state.", "At its size, the gap in r²SCAN+rVV10 is typically 20 to 40% too narrow, by our tests, and can be under half the real one."]}, "run_times": {"this_property": ["r²SCAN single point (32 atoms, 3×3×3 k-mesh): 37 s on 4 vCPUs (Intel Xeon).", "r²SCAN single point (32 atoms, 54 k-points): 50 s on 16 vCPUs (Intel Xeon).", "r²SCAN single point with band energies, 2 runs (32 atoms, 36 k-points): 23 s (bands at 24 k-points) and 35 s (bands at 67 k-points) on 16 vCPUs (AMD EPYC).", "r²SCAN+SOC single point with band energies (32 atoms, 24 k-points, with a search for the band edges over many further k-points): 70 s on 16 vCPUs (Intel Xeon).", "Together these used 50 vCPU-minutes."]}}